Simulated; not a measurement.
{"formula": "SrMgRu2O8", "space_group": "P-3m1", "property": "lattice thermal conductivity", "of": {"temperature_K": 300}, "method": {"name": "harmonic phonons by finite displacements in r²SCAN", "program": "Our DFT code for the forces and phonopy 4.13 for the interpolation, with our own scripts for the force constants and sums", "known_error": "In our tests of r²SCAN, 11 of 136 crystals with a measured structure had an imaginary mode, and in 7 crystals whose lowest mode was at 20i to 73i cm⁻¹, VASP's lay within 9 cm⁻¹ of it."}, "notes": ["Its magnetic state has less symmetry than its space group, as has any distortion that comes with it, which can split modes, and where it makes two kinds of one named point, the softer is listed.", "The remaining notes are on the crystal's structure and ground state.", "r²SCAN can choose the wrong magnetic order, or give one to a crystal that really has none."], "caution": "Some of these results are doubtful; see the notes after them.", "structure": {"cell": {"a": 5.657, "c": 6.851}, "sites": [["Sr", "1a", 0, 0, 0], ["Mg", "1b", 0, 0, 0.5], ["Ru", "2d", "1/3", "2/3", 0.2375], ["O", "2d", "1/3", "2/3", 0.9815], ["O", "6i", 0.1587, 0.8413, 0.3034]], "relaxed_in": "r²SCAN", "starting_structure": "a calculated one from the Alexandria database"}, "values": {"conductivity_W_per_m_K": null}, "ground_state": {"method": "r²SCAN", "program": "our DFT code", "energy_above_hull_meV_per_atom": 129, "magnetic_order": "antiferromagnetic"}, "notes_on_the_results": {"notes": ["No conductivity was calculated, since the Boltzmann equation needs every phonon to be real.", "There are imaginary modes at 6 of the 6 wavevectors that were calculated. The lowest calculated mode is 80i cm⁻¹ at A. It has 51% of its kinetic energy on Sr and 48% on O, and moves the atoms mostly perpendicular to c. O moves furthest. So the crystal would distort at 0 K, unless zero-point motion prevents it. Heat can make such a structure stable, which harmonic phonons can't show.", "The remaining notes are on the crystal's structure and ground state.", "Without a U, the gap in r²SCAN of a compound with moments on an open d shell can be several times too narrow.", "The ground state leaves out spin–orbit coupling, which is strong on Ru, and can change or remove the moments, and with them the order and any gap."]}, "run_times": {"this_property": ["Our DFT code, r²SCAN single point, 101 runs (spin-polarised): from 13 s (24 atoms, 72 k-points) to 61 s (48 atoms, 36 k-points) on 16 vCPUs, summing to 62 min.", "Our DFT code, PBEsol+U single point, 4 runs (24 atoms, spin-polarised): from 10 s to 13 s (both of those: 24 k-points, light settings) on 4 vCPUs (AMD EPYC), summing to 48 s.", "Our DFT code, PBEsol+U single point (24 atoms, 120 k-points, spin-polarised): 9 s on 16 vCPUs (AMD EPYC).", "Our DFT code, PBEsol+U search for the lowest filling of the orbitals, 2 runs (24 atoms, 12 k-points, spin-polarised, light settings): 7 to 11 s each on 4 vCPUs (AMD EPYC).", "Our DFT code, PBEsol+U relaxation (24 atoms, 36 k-points, spin-polarised, 6 steps): 14 s on 16 vCPUs (AMD EPYC).", "Our DFT code, PBEsol+U single point with band energies, 3 runs (24 atoms, 120 k-points, spin-polarised): from 20 s (bands at 25 k-points) to 28 s (bands at 40 k-points) on 16 vCPUs (AMD EPYC), summing to 76 s.", "Our DFT code, PBEsol+U DFPT permittivity and Born charges with their ground state (24 atoms, 72 k-points, further k-points of its own for the field's response, spin-polarised): 97 s on 16 vCPUs (AMD EPYC).", "phonopy, phonon spectrum and thermal properties from given force constants (12 atoms): 18 s on 4 vCPUs (Intel Xeon).", "phonopy, phonon density of states from given force constants (12 atoms): 3 s on 4 vCPUs (AMD EPYC).", "Together these used 17 vCPU-hours."]}}